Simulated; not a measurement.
{"formula": "Ba2MgAu4Ga3", "space_group": "P-4m2", "property": "Mössbauer parameters", "of": {"nucleus": "197Au"}, "method": {"name": "r²SCAN", "program": "dft", "known_error": "Those of linear gold(I) were 11 to 38% too small, and those of square-planar gold(III) up to 1.9 mm/s off, most of all where the measured one is near zero."}, "notes": ["Spin–orbit coupling is left out, which can move the gradients at and beside Au. In our tests it moved some heavy elements' by next to nothing, and Bi's in Bi₂Se₃ by over half.", "The line was fitted to shifts from −1.47 to +2.45 mm/s, so one outside that range may be further off."], "values": {"sites": {"Au1": {"isomer_shift_mm_per_s": null, "quadrupole_splitting_mm_per_s": 1.69, "Vzz_1e21_V_per_m2": 16.0, "asymmetry": 0, "Vzz_axis": "along c"}, "Au2": {"isomer_shift_mm_per_s": null, "quadrupole_splitting_mm_per_s": 1.21, "Vzz_1e21_V_per_m2": 11.4, "asymmetry": 0, "Vzz_axis": "along c"}, "Au3": {"isomer_shift_mm_per_s": null, "quadrupole_splitting_mm_per_s": 2.12, "Vzz_1e21_V_per_m2": 19.6, "asymmetry": 0.31, "Vzz_axis": "at right angles to c"}}}, "structure": {"cell": {"a": 4.702, "c": 10.545}, "sites": [["Ba", "2g", 0, 0.5, 0.2565], ["Mg", "1a", 0, 0, 0], ["Au", "1c", 0.5, 0.5, 0.5], ["Au", "1d", 0, 0, 0.5], ["Au", "2g", 0, 0.5, 0.8699], ["Ga", "1b", 0.5, 0.5, 0], ["Ga", "2g", 0, 0.5, 0.6182]], "relaxed_in": "r²SCAN", "starting_structure": "a calculated one from the Alexandria database"}, "ground_state": {"method": "r²SCAN", "program": "dft", "energy_above_hull_meV_per_atom": 34, "magnetic_order": "none"}, "notes_on_the_results": {"notes": ["The parameters are for atoms at rest. Velocities are for the γ ray of 77.3 keV. The splitting has the sign of eQVzz, for the ground level's tabulated quadrupole moment Q of +547 mb (Stone, IAEA, INDC(NDS)-0833, 2021). A site's number counts its element's sites in the structure's order.", "At Au1 the isomer shift comes out as +4.36 mm/s.", "At Au2 the isomer shift comes out as +4.18 mm/s.", "At Au3 the isomer shift comes out as +5.15 mm/s.", "By Löwdin's projections in the DFT code, Au1's d orbitals hold 9.62 electrons, and dxy + dx²−y² − (dxz + dyz)/2 − dz² is −0.01, with z along the axis of Vzz; Au2's d orbitals hold 9.62 electrons, and dxy + dx²−y² − (dxz + dyz)/2 − dz² is −0.01, with z along the axis of Vzz; Au3's d orbitals hold 9.66 electrons, and dxy + dx²−y² − (dxz + dyz)/2 − dz² is −0.04, with z along the axis of Vzz. These counts move charge from anions to cations, so they compare only between sites with like neighbours, and to about 0.03 electron. A positive imbalance makes Vzz more positive, but uneven p orbitals, which aren't counted, often outweigh it.", "The isomer shift is against a source in Pt, from the density at the nucleus by a straight line that is fitted to the measured shifts of 12 sites. It misses those by nearly a fifth of their range, so the shift isn't given as a value."]}, "run_times": {"this_property": ["r²SCAN single point with electric field gradients (10 atoms, 1,690 k-points): 1.7 min on 4 vCPUs (Intel Xeon).", "r²SCAN single point with electric field gradients on a coarser k-mesh as a check (10 atoms, 784 k-points): 43 s on 4 vCPUs (Intel Xeon).", "r²SCAN single point (10 atoms, 384 k-points): 47 s on 4 vCPUs (AMD EPYC).", "Together these used 13 vCPU-minutes."]}}